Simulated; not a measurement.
{"formula": "C18H14ClNO3", "space_group": "P2_1", "property": "relaxed structure and formation energy", "method": {"name": "r²SCAN+rVV10", "program": "dft", "known_error": "On molecular and organic crystals with hydrogen in our tests, none with a Hubbard U, it put 14 formation energies 0.1 eV per atom below their measured enthalpies, and made volumes 5% too small, on average. Its competing phases and elements may have used any of our builds. Put on one zero, their energies agreed within 0.13 meV per atom in nine of ten, but about one magnetic run in fifty ended in another state."}, "notes": ["The hull is built from a list of measured and predicted phases of these elements, in the same method. Most of those were relaxed by a learned potential and then loosely by DFT, which in a few left the potential's cell as it was.", "The formation energy leaves out zero-point energy, which matters with so much hydrogen.", "The cohesive energy is relative to free atoms, and not to free molecules.", "An organic compound can lie far above the hull and still keep, since its bonds change only over high barriers.", "The groups are judged by their atoms' distances, and leave out bonds to metals.", "A label such as C1 counts that element's sites, in the structure's order.", "The formation energy is relative to graphite, H₂ molecules, O₂ molecules, N₂ molecules and Cl₂ molecules.", "Our list of phases has no other structure of this formula, so none was compared.", "In a crystal of molecules, the gap in r²SCAN+rVV10 was typically 35 to 45% narrower than by G₀W₀ in our tests."], "structure": {"cell": {"a": 9.716, "b": 6.52, "c": 11.395, "beta": 93.08}, "sites": [["C", "2a", 0.0142, -0.0158, 0.3766], ["C", "2a", 0.0299, 0.3405, 0.3241], ["C", "2a", 0.1129, 0.8563, 0.6771], ["C", "2a", 0.0951, 0.1541, 0.351], ["C", "2a", 0.1285, 0.5, 0.6256], ["C", "2a", 0.1114, 0.8637, -0.0244], ["C", "2a", 0.1926, 0.686, 0.6527], ["C", "2a", 0.2273, 0.9089, 0.1736], ["C", "2a", 0.2448, 0.2804, 0.9386], ["C", "2a", 0.2502, 0.1448, 0.3543], ["C", "2a", 0.2495, 0.1708, 0.0428], ["C", "2a", 0.3196, -0.0052, 0.4413], ["C", "2a", 0.3145, 0.0781, 0.2374], ["C", "2a", 0.3249, 0.4579, 0.9355], ["C", "2a", 0.3273, 0.2349, 0.1431], ["C", "2a", 0.4047, 0.5243, 0.033], ["C", "2a", 0.4049, 0.4114, 0.1372], ["C", "2a", 0.455, 0.9493, 0.3903], ["H", "2a", 0.0169, 0.9418, 0.9446], ["H", "2a", 0.0617, 0.8383, 0.3994], ["H", "2a", 0.0861, 0.7173, 0.0146], ["H", "2a", 0.0917, 0.4739, 0.3052], ["H", "2a", 0.1621, 1.0029, 0.6962], ["H", "2a", 0.1744, 0.8372, 0.9007], ["H", "2a", 0.1909, 0.3688, 0.6043], ["H", "2a", 0.1837, 0.2299, 0.8616], ["H", "2a", 0.2645, 0.8492, 0.4455], ["H", "2a", 0.3038, 0.6974, 0.653], ["H", "2a", 0.2909, 0.298, 0.3743], ["H", "2a", 0.3264, 0.5443, 0.8544], ["H", "2a", 0.3351, 0.0567, 0.5296], ["H", "2a", 0.4662, 0.6624, 0.0297], ["O", "2a", 0.1988, 0.7427, 0.2136], ["O", "2a", 0.441, 0.3806, 0.5631], ["O", "2a", 0.448, 0.996, 0.2736], ["N", "2a", 0.1872, 0.9822, 0.0644], ["Cl", "2a", 0.4947, 0.9934, 0.742]], "relaxed_in": "r²SCAN+rVV10", "before_relaxation": {"source": "a measured one from the Crystallography Open Database", "space_group": "P2_1", "cell": {"a": 9.892, "b": 6.78, "c": 11.646, "beta": 90.29}, "sites": [["C", "2a", 0.021, 0, 0.3817], ["C", "2a", 0.0461, 0.3301, 0.3161], ["C", "2a", 0.0938, 0.846, 0.6912], ["C", "2a", 0.106, 0.1554, 0.3532], ["C", "2a", 0.1183, 0.5167, 0.6262], ["C", "2a", 0.1191, 0.8507, 0.0044], ["C", "2a", 0.1752, 0.6903, 0.6635], ["C", "2a", 0.2421, 0.9032, 0.1885], ["C", "2a", 0.2535, 0.2541, 0.9539], ["C", "2a", 0.2587, 0.1434, 0.3584], ["C", "2a", 0.2606, 0.1518, 0.0558], ["C", "2a", 0.3224, 0.0014, 0.4445], ["C", "2a", 0.3251, 0.0706, 0.2443], ["C", "2a", 0.3268, 0.4292, 0.9458], ["C", "2a", 0.3375, 0.2192, 0.1484], ["C", "2a", 0.4048, 0.4963, 0.0361], ["C", "2a", 0.4087, 0.39, 0.1383], ["C", "2a", 0.4567, 0.9536, 0.3945], ["H", "2a", 0.0398, 0.9238, 0.9829], ["H", "2a", 0.0585, 0.8817, 0.4067], ["H", "2a", 0.0928, 0.7307, 0.042], ["H", "2a", 0.1, 0.4369, 0.296], ["H", "2a", 0.1325, 0.9641, 0.7152], ["H", "2a", 0.1703, 0.8197, 0.937], ["H", "2a", 0.1731, 0.4108, 0.6062], ["H", "2a", 0.2018, 0.2081, 0.8926], ["H", "2a", 0.2679, 0.8834, 0.4526], ["H", "2a", 0.2687, 0.7018, 0.6699], ["H", "2a", 0.2934, 0.2758, 0.3749], ["H", "2a", 0.323, 0.502, 0.8782], ["H", "2a", 0.3325, 0.0633, 0.5191], ["H", "2a", 0.4546, 0.6119, 0.0288], ["O", "2a", 0.2171, 0.7458, 0.231], ["O", "2a", 0.4443, 0.386, 0.5618], ["O", "2a", 0.4555, 0.9971, 0.2794], ["N", "2a", 0.2018, 0.9689, 0.0825], ["Cl", "2a", 0.4918, 0.9767, 0.7497]]}}, "values": {"formation_energy_eV_per_atom": -0.175, "energy_above_hull_meV_per_atom": 234, "cohesive_energy_eV_per_atom": 5.21, "band_gap_eV": 3.55, "gap_is_direct": false, "least_direct_gap_eV": 3.57, "density_g_per_cm3": 1.51, "volume_Å3_per_atom": 9.74, "magnetic_order": "none", "covalent_groups_of_non_metals_per_formula_unit": {"C18H14ClNO3": 1}, "dimensions_of_bonding": 0, "is_polar": true, "nearest_neighbours_Å": {"C–H": 1.08, "C–O": 1.2, "C–N": 1.37, "C–C": 1.38, "C–Cl": 1.73}, "neighbours": {"C1, C2, C3, C5, C7, C9, C14 and C16": "1 H at 1.08 to 1.09 Å and 2 C at 1.38 to 1.40 Å (C–C–C 117 to 122°)", "C4 and C15": "3 C at 1.38 to 1.51 Å", "C6": "3 H at 1.09 Å and 1 N at 1.44 Å", "C8": "1 O at 1.21 Å, 1 N at 1.37 Å (O–C–N 126°) and 1 C at 1.55 Å", "C10": "1 H at 1.09 Å and 3 C (1 at 1.51, 1 at 1.52 and 1 at 1.56 Å)", "C11": "2 C at 1.38 and 1.40 Å and 1 N at 1.40 Å", "C12": "2 H at 1.09 Å (109° apart) and 2 C at 1.50 and 1.52 Å (C–C–C 104°)", "C13": "1 O at 1.44 Å and 3 C (1 at 1.49, 1 at 1.55 and 1 at 1.56 Å)", "C17": "2 C at 1.38 and 1.40 Å (120° apart) and 1 Cl at 1.73 Å", "C18": "2 O at 1.20 and 1.36 Å and 1 C at 1.50 Å", "H1, H2, H3, H4, H5, H6, H7, H8, H9, H10, H11, H12, H13 and H14": "1 C at 1.08 to 1.09 Å", "O1 and O2": "1 C at 1.20 to 1.21 Å", "O3": "2 C at 1.36 and 1.44 Å (111° apart)", "N": "3 C (1 at 1.37, 1 at 1.40 and 1 at 1.44 Å)", "Cl": "1 C at 1.73 Å"}, "lowest_mixture_of_other_formulas": [{"formula": "C", "share_of_atoms": 0.46}, {"formula": "H2O", "space_group": "R-3", "share_of_atoms": 0.243, "formation_energy_eV_per_atom": -1.067, "structure_is_from": "the Materials Project"}, {"formula": "NH4Cl", "space_group": "P-43m", "share_of_atoms": 0.162, "formation_energy_eV_per_atom": -0.706, "structure_is_from": "the Materials Project"}, {"formula": "CH4", "space_group": "I-43m", "share_of_atoms": 0.135, "formation_energy_eV_per_atom": -0.258, "structure_is_from": "the Materials Project"}], "energy_above_that_mixture_meV_per_atom": 234}, "measured": ["Measured at 295 K: a = 9.892 Å, b = 6.780 Å, c = 11.646 Å and β = 90.29° (Zhu et al., Chemical Communications, 2018; COD 7122640). The relaxed volume is 7.7% smaller. In the measured cell, the relaxed fractional coordinates put the farthest atom 0.51 Å from its measured place."], "notes_on_the_results": {"notes": ["DFT reaches this structure both by itself and after a learned potential has taken the relaxation's first steps. No distortion of lower symmetry was looked for, except any that an order of spins or orbitals brings, so the crystal may be unstable against one.", "Its volume ends 8% smaller than in the measured structure from which it began. The calculation leaves out thermal and zero-point expansion.", "The strongest bonds, judged by their lengths, form separate C₁₈H₁₄O₃NCl groups, and the shortest contact between those is H–H at 2.12 Å. Between atoms other than H it is C–O at 3.08 Å.", "No moments survive from a start with parallel spins.", "The band gap is indirect, from the zone-boundary point k = (0.5, 0, −0.5) to a point near k = (0.5, 0.25, 0). The least direct gap lies at the zone-boundary point k = (0.5, 0, −0.5). Here k is in the reciprocal axes of the conventional cell."]}, "run_times": {"relaxation_and_ground_state": ["The learned potential PET-MAD, first guess at the structure, which DFT may not use (74 atoms): 33 s on 4 vCPUs (Intel Xeon).", "r²SCAN+rVV10 single point, 2 runs (74 atoms, 12 k-points, spin-polarised): 14 to 42 s each on 16 vCPUs.", "r²SCAN+rVV10 relaxation, 4 runs (74 atoms): from 12 s (18 k-points, 2 steps) to 38 s (12 k-points, 16 steps) on 16 vCPUs (AMD EPYC), summing to 2.0 min.", "r²SCAN+rVV10 single point with band energies, 2 runs (74 atoms, 18 k-points): 27 s (bands at 37 k-points) and 50 s (bands at 46 k-points) on 16 vCPUs (AMD EPYC).", "Together these used 70 vCPU-minutes."]}}